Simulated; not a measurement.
{"formula": "Sr8Ag2Zn", "space_group": "Cm", "property": "Bader charges", "method": {"name": "r²SCAN, with Bader's analysis of the density", "program": "our DFT code", "known_error": "In our tests on over 100 crystals, our DFT code's and VASP's mean charges of an element differed by 0.01 e in the median, and by about 0.3 e at most, in perchlorates, where our DFT code's match a calculation with all the electrons."}, "notes": ["Sites are numbered by element in the order of the structure's list, and are given only where an element's atoms differ by 0.05 e or more.", "A Bader charge is not an oxidation state: in a salt it's usually smaller, and in an alloy it also counts how the atoms share the space.", "Our own script averages the atoms' charges, and gives any maximum of the density on a bond between two like atoms of a non-metal or metalloid to those atoms.", "The remaining notes are on the crystal's structure and ground state.", "r²SCAN can give a metal moments that are too large, or that the real one lacks, and can choose the wrong order."], "caution": "Some of these results are doubtful; see the notes after them.", "structure": {"cell": {"a": 9.726, "b": 14.314, "c": 7.157, "beta": 108.18}, "sites": [["Sr", "2a", 0, 0, 0], ["Sr", "2a", 0.2776, 0, 0.6166], ["Sr", "4b", 0.1352, 0.2926, 0.7999], ["Sr", "4b", 0.3487, 0.3692, 0.4036], ["Sr", "4b", 0.4304, 0.1345, 0.1889], ["Ag", "4b", 0.1458, 0.1857, 0.3179], ["Zn", "2a", 0.6473, 0, 0.0278]], "relaxed_in": "r²SCAN", "starting_structure": "a calculated one from the Alexandria database"}, "values": {"mean_charges_e": null}, "ground_state": {"method": "r²SCAN", "program": "our DFT code", "energy_above_hull_meV_per_atom": 74, "magnetic_order": "ferromagnetic"}, "notes_on_the_results": {"notes": ["A run for this analysis departs from the ground state's: a moment differs by 0.73 μB. So one of the two isn't converged, or they are in different states. For that reason its figures, which follow, don't count as the crystal's values.", "Bader charges, in e, as each element's mean: Sr +0.88, Ag −2.36 and Zn −2.34.", "Where an element's atoms differ, their charges by site are: Sr1 +1.06, Sr2 +1.03, Sr3 +0.95, Sr4 +0.70 and Sr5 +0.84.", "The atoms' regions have mean volumes, in Å³, of: Sr 35.3, Ag 63.5 and Zn 63.8."]}, "run_times": {"this_property": ["Our DFT code, r²SCAN single point with Bader charges, 2 runs (11 atoms, 200 k-points, spin-polarised): 11 to 23 min each on 16 vCPUs (Intel Xeon)."]}}